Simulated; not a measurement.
{"formula": "Na3Mg2US6", "space_group": "C2/m", "property": "band gap", "method": {"name": "HSE06, without phonons or spin–orbit coupling", "program": "dft", "known_error": "We have no test on such magnets, and in our tests on four magnetic dioxides of actinides HSE06 missed the measured gap by 0.3 eV on average."}, "notes": ["Whether the gap is direct is judged in the zone of the magnetic cell, which is twice as large as the crystal's primitive cell and folds its bands.", "Spin–orbit coupling, which is left out, splits a partly filled f shell, and may change this gap markedly.", "The remaining notes are on the crystal's structure and ground state.", "A partly filled 5f shell has several states in r²SCAN, and a calculation can end in one that is up to 0.1 eV per atom above the lowest, with another gap and another ranking of the magnetic orders.", "The ground state's moments on uranium are the spins alone, without the orbital moments that spin–orbit coupling brings. The real moments on uranium, and their order, may be quite different, or they may vanish.", "r²SCAN puts the filled 5f levels of uranium too high and the empty ones too low, so the real gap may be much wider than r²SCAN's.", "r²SCAN can choose the wrong magnetic order, or give one to a crystal that really has none."], "caution": "The crystal's structure or ground state is in some doubt; see the notes after the results.", "structure": {"cell": {"a": 6.594, "b": 11.422, "c": 6.957, "beta": 108.4}, "sites": [["Na", "2a", 0, 0, 0], ["Na", "4g", 0, 0.3323, 0], ["Mg", "4h", 0, 0.1666, 0.5], ["U", "2d", 0, 0.5, 0.5], ["S", "4i", 0.2414, 0, 0.72], ["S", "8j", 0.2395, 0.3338, 0.7207]], "relaxed_in": "r²SCAN", "starting_structure": "a calculated one from the Alexandria database"}, "values": {"band_gap_eV": 2.96, "gap_type": "indirect, but nearly direct", "least_direct_gap_eV": 2.98, "band_gap_with_spin_orbit_eV": null}, "ground_state": {"method": "r²SCAN", "program": "dft", "energy_above_hull_meV_per_atom": 0, "band_gap_eV": 1.59, "band_gap_with_spin_orbit_eV": 1.33, "magnetic_order": "antiferromagnetic", "kind_of_order_is_decided_in_this_method": false}, "notes_on_the_results": {"notes": ["HSE06 with spin–orbit coupling isn't set up here for magnets. The change that the coupling makes in r²SCAN would leave a gap of 2.70 eV, but what it does to this partly filled shell there needn't hold in HSE06.", "The remaining notes are on the crystal's structure and ground state.", "The magnetic order is undecided, since the lowest states are too close to rank with confidence.", "The gap depends on the order: in r²SCAN and on the same k-points, another state, with a net moment of 1.0 μB per formula unit, has a gap that is 0.07 eV narrower."]}, "run_times": {"this_property": ["HSE06 single point with band energies, 2 runs (24 atoms, 24 k-points, bands at 9 k-points, spin-polarised): 8.4 to 13 min each on 32 vCPUs (Intel Xeon).", "PBEsol+U single point, 2 runs (24 atoms, 9 k-points, spin-polarised): 32 to 38 s each on 4 vCPUs (Intel Xeon).", "PBEsol+U search for the lowest filling of the orbitals (24 atoms, 9 k-points, spin-polarised, light settings): 23 s on 4 vCPUs (Intel Xeon).", "Together these used 11 vCPU-hours."]}}